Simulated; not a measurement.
{"formula": "EuTiSbO6", "space_group": "P312", "property": "refractive index and optical absorption", "method": {"name": "r²SCAN by independent particles, moved to HSE06's gap, without excitons, local fields, phonons or spin–orbit coupling", "program": "dft", "known_error": "We have no test on magnets, and in our tests on 54 other crystals with direct gaps over 1.2 eV, it missed the refractive index measured below the gap by 3% on average."}, "notes": ["Spin–orbit coupling, which is left out, splits a partly filled f shell, and may change the gap and this spectrum markedly.", "The onsets share the error of HSE06's gap. We have no test on trivalent europium, whose empty 4f level may set the gap, and in our tests on three chalcogenides of divalent europium, whose gaps start from 4f levels, HSE06 was 1 to 1.5 eV narrower than the measured gap.", "Coordinates of k are in the reciprocal axes of the conventional cell.", "The remaining notes are on the crystal's structure and ground state.", "r²SCAN puts Eu's filled 4f levels too high, which narrows the gap of a compound of divalent Eu or closes it, and its volume can be 5% too small. It also binds trivalent Eu too weakly, by about 0.6 eV for each Eu atom beyond its usual error, in our test against measurement.", "Beside the open 4f shell of trivalent Ce, Eu or Yb, the gap in r²SCAN usually opens at the 4f levels, and was 4 to 8 times too narrow in our tests on five oxides.", "r²SCAN can choose the wrong magnetic order, or give one to a crystal that really has none."], "caution": "Some of these results are doubtful; see the notes after them.", "structure": {"cell": {"a": 5.194, "c": 4.974}, "sites": [["Eu", "1a", 0, 0, 0], ["Ti", "1d", "1/3", "2/3", 0.5], ["Sb", "1f", "2/3", "1/3", 0.5], ["O", "6l", 0.002, 0.3674, 0.2825]], "relaxed_in": "r²SCAN", "starting_structure": "a calculated one, made by putting other elements into a structure from the Materials Project or the Crystallography Open Database and relaxing it with the learned potential PET-OMat"}, "values": {"refractive_index_at_long_wavelengths": 1.99, "electronic_permittivity": 3.95, "refractive_index_at_589_nm": 2.05, "refractive_index_at_589_nm_by_polarisation": {"across c": 2.06, "along c": 2.02}, "birefringence_at_long_wavelengths": 0.062, "birefringence_at_589_nm": 0.065, "abbe_number": 19, "onset_of_direct_absorption_at_1_per_μm_eV": 3.21, "onset_above_band_gap_eV": 0.03, "onset_of_direct_absorption_at_10_per_μm_eV": 3.29, "direct_absorption_at_589_nm_per_μm": 0, "efficiency_of_an_ideal_solar_cell_0.5_μm_thick_by_direct_absorption_percent": 2.7}, "ground_state": {"method": "r²SCAN", "program": "dft", "energy_above_hull_meV_per_atom": 24, "magnetic_order": "ferromagnetic", "kind_of_order_is_decided_in_this_method": false}, "notes_on_the_results": {"notes": ["Every transition is moved up by 2.59 eV, which makes the least direct gap 3.20 eV, as in HSE06. That is also its band gap, to within 0.02 eV.", "The transition across r²SCAN's least direct gap, at a point near k = (0.37, 0, 0), is forbidden or nearly so: its Kane energy 2|p|²/m is under 0.01 eV. No transition at that point up to 3.0 eV higher has a mean Kane energy of 1 eV. But absorption is strong just above that gap, so the transition across the least direct gap doesn't describe the edge.", "The polarisations' onsets lie close together: their spread, from where one reaches 1 per μm to where all do, is 0.02 eV.", "Up to 10 eV, the mean ε₂, smoothed by 0.1 eV, has peaks of 1.6 at 3.4 eV, 0.96 at 4.8 eV, 4.1 at 7.0 eV and 5.7 at 9.6 eV.", "Sunlight (AM1.5G) offers 1.1 mA/cm² above the band gap of 3.18 eV, of which a film 500 nm thick on a mirror, with no reflection at its front, absorbs 1.0. With only the radiative loss of a perfect absorber with that gap, a film's efficiency would be 2.7%. That is as uncertain as the absorption near the edge.", "The shift exceeds the gap that it corrects, so the strength of the absorption near the edge is uncertain. Where that absorption is strong, the index is uncertain too, even at long wavelengths. In a magnet one shift for all transitions is crude, and those within an ion's own shell, which colour many such crystals, are missing. Its magnetic order, with its orbitals, has less symmetry than the given structure, and so adds to any difference between polarisations. Domains, or warmth, would average that part out. If p, d or f levels of Sb form a band edge, spin–orbit coupling mixes them, which can brighten a weak or forbidden transition, though not one that parity forbids. r²SCAN misplaces the f levels of Eu, so the transitions from or to them are unreliable.", "The order of its spins splits polarisations that the given structure makes alike, so the spread of the onsets is unsure, and the birefringence may owe something to that order.", "The remaining notes are on the crystal's structure and ground state.", "Its Eu has a moment of about 6 μB, which marks it as trivalent, or nearly so. The real trivalent ion has no moment in its ground state, since its orbital moment, which is left out here, cancels its spin. r²SCAN also puts its one empty majority-spin 4f level at or just above the Fermi level, which closes any real gap or makes it far too narrow.", "The magnetic order is undecided, since the lowest states are too close to rank with confidence.", "A distortion to a lower symmetry strains the crystal by up to 0.8% and shifts atoms by up to 0.02 Å, which is averaged out in the structure that is given."]}, "run_times": {"this_property": ["HSE06 single point with band energies (9 atoms, 64 k-points, bands at 4 k-points, spin-polarised): 70 s on 16 vCPUs (Intel Xeon).", "r²SCAN single point with independent-particle optics (9 atoms, 320 k-points, 80-point k-mesh for the optics, 87 bands, k·p interpolation between the k-points, spin-polarised): 44 s on 16 vCPUs (Intel Xeon).", "r²SCAN single point with independent-particle optics (9 atoms, 320 k-points, 1 k-point for the optics, 30 empty bands, spin-polarised): 1.8 min on 16 vCPUs (Intel Xeon).", "Together these used 59 vCPU-minutes."]}}